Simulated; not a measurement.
{"formula": "Mo3Si", "space_group": "Pm-3n", "property": "the elastic constants, and the bulk, shear and Young's moduli", "method": {"name": "small strains, starting from the crystal as relaxed in MS2", "program": "VASP 6.6.1", "run_in": "MS2", "as_run": ["VASP strained the relaxed crystal, in MS2."], "in_general": "The cell is strained slightly along each independent direction, its atoms are relaxed, and the elastic constants are read from the stresses, in the ground state's own method and magnetic order. The moduli are Hill's means for a dense polycrystal at 0 K. They say how a perfect crystal gives at first, and nothing of when it yields or breaks. Our DFT code, VASP or ABINIT gives the forces and stresses, and our own scripts fit the constants to them. Outside our DFT code they also relax the atoms, and they correct VASP's stress for its cutoff."}, "notes": ["VASP strained the relaxed crystal, in MS2."], "values": {"bulk_modulus_in_GPa": 268, "shear_modulus_in_GPa": 141, "Young's_modulus_in_GPa": 359}, "structure": {"cell": {"a": 4.874}, "sites": [["Mo", "6c", 0.25, 0, 0.5], ["Si", "2a", 0, 0, 0]], "relaxed_in": "MS2", "starting_structure": "a measured one from the Crystallography Open Database"}, "notes_on_the_results": {"notes": ["Elastic constants in GPa (atoms relaxed under strains of about 2%): C₁₁ = 506, C₁₂ = 148, C₄₄ = 120.", "A polycrystal, by Hill's mean: bulk modulus 268 GPa, shear modulus 141 GPa, Young's modulus 359 GPa, Poisson's ratio 0.28."]}, "run_times": {"this_calculation": ["The learned potential PET-OMat, finite-difference Hessian to precondition DFT's relaxation, 2 runs (8 atoms): 9 s each on 4 vCPUs (AMD EPYC).", "VASP, MS2 relaxation in a fixed cell for the elastic constants, 2 runs (8 atoms, 14×14×14 k-mesh, 3 steps): 10 to 13 min each on 32 vCPUs (AMD EPYC).", "Together these used 12 vCPU-hours."]}}